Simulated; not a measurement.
{"guest": "Ir", "face": "Ti₅Si₃(0001)", "about": "Ir in place of Si, from the face inwards. That bears on whether it gathers at the face of a growing film of Ti5Si3, or is buried in it. The face was cut from the crystal with a = 7.44, c = 5.10 Å, with Si and Ti outermost. In r²SCAN+rVV10 a thinner clean slab has a lower magnetic state, which isn't used.", "method": "Plane-wave PAW DFT in VASP 6.6.1, with its usual datasets at 450 eV. rev-vdW-DF2 made the structures, from the proposals of the learned potential PET-MAD. RPBE, BEEF-vdW and r²SCAN+rVV10 are single points on those, with all lengths scaled to each one's own lattice. The face is an ideal one, in a small cell with no other defect, and energies are electronic unless they say otherwise. The slab is Ti28Si18, 12.8 Å thick with its lowest 16 atoms held, in a cell of 0.48 nm² by 26.3 Å. Its k-mesh is 3×3 for structures and 5×5 for energies, which are extrapolated from a Gaussian smearing of 0.2 eV, and have a dipole correction. The slab's runs have no spin, and each state was tested for a magnet from one start in rev-vdW-DF2. Against rev-vdW-DF2's, lengths are +1.1% in RPBE, +0.2% in BEEF-vdW, +0.0% in r²SCAN+rVV10. The guest is counted from solid Ir, and the atom that it replaces from solid Si, which needn't be in equilibrium with this compound.", "search": "One Si atom was replaced in each of 3 of its planes. At each site, PET-MAD relaxed 32 starts up to 1.5 Å off the site, and DFT the lowest one or two that stayed within 2.4 Å of it and left the other atoms on theirs. Any structure in which whole planes of the film had slid was set aside, even if lower, since these values are for the unfaulted film. The guest may be lower between the atoms, on top of the face, or where a neighbour has filled the site, none of which is sought here, and nor is any barrier.", "known_errors": ["Our check against measurements, mostly quoted ones, had only lone atoms in pure metals, with no halogen and only two on a lattice site. It added the interstitials' zero-point energies. For the deepest H's energy against the enthalpy of solution in the bulk, in 14 cases (H), rev-vdW-DF2 was off by a mean 0.11 eV (24% of their mean size), and by 21% in the changes between them, which met our mark. The first figure is 42% in RPBE, 52% in BEEF-vdW and 23% in r²SCAN+rVV10. For the face's state against the deepest, beside the enthalpy of segregation, in 15 cases (C, S, Si and H), rev-vdW-DF2 was off by a mean 0.29 eV (23% of their mean size), and by 56% in the changes between them, which missed our mark. The first figure is 25% in RPBE, 25% in BEEF-vdW and 30% in r²SCAN+rVV10. Those on a lattice site were off by 0.70 eV (50%) and 0.75 eV (79%), against measurements that we had marked beforehand as weak.", "In random samples, the differences between a case's states and tops moved by a mean 0.01 eV (1% of their mean size) and at most 0.10 eV, in 174 cases, with two more k-points each way in rev-vdW-DF2. Lone atoms' formation energies then moved by a mean 0.01 eV (1% of their mean size) and at most 0.14 eV, in 171 cases. The Bader charges' grid wasn't tested.", "Our DFT code, a second code with its own datasets, differed on the energies between states and tops by a mean 0.02 eV (1% of their mean size) and at most 0.14 eV, in 122 cases, and in r²SCAN+rVV10 by a mean 0.02 eV (1% of their mean size) and at most 0.15 eV, in 122 cases. It didn't repeat the formation energies.", "On lattice sites, a larger slab moved those differences in rev-vdW-DF2 by a mean 0.11 eV (13% of their mean size) and at most 0.53 eV, in 18 cases, and the formation energies by a mean 0.09 eV (5% of their mean size) and at most 0.59 eV, in 20 cases.", "Between the atoms, a larger slab moved those differences in rev-vdW-DF2 by a mean 0.08 eV (4% of their mean size) and at most 0.37 eV, in 9 cases, and the formation energies by a mean 0.05 eV (4% of their mean size) and at most 0.20 eV, in 9 cases.", "With three times the starts, on the same potential, 1 of 119 states and 1 of 15 tops were new or over 0.05 eV lower."], "sites": [{"site_under_the_outermost_atoms_Å": 0.0, "the_guest_lies": "in the site", "formation_energy_eV": {"rev-vdW-DF2": 0.52, "RPBE": 0.45, "BEEF-vdW": 0.47, "r²SCAN+rVV10": 0.62, "range": "0.17 eV, 33% of their mean size", "signs": "agree"}, "energy_over_that_at_5.1_Å_eV": {"rev-vdW-DF2": -0.21, "RPBE": -0.22, "BEEF-vdW": -0.34, "r²SCAN+rVV10": -0.1, "range": "0.24 eV, 110% of their mean size", "signs": "agree"}, "in_rev-vdW-DF2": {"move_off_the_site_Å": 0.13, "height_over_the_clean_face's_outermost_atoms_Å": -0.11, "nearest_neighbours_Å": {"Ti": [2.47, 2.48, 2.48, 2.48, 2.63, 2.99], "Si": [3.01]}, "bader_charge_e": -1.64, "largest_move_of_a_film_atom_Å": 0.24, "it_and_its_neighbours_Å": "Ir 0.00 0.00 -0.11; Ti 0.43 2.44 -0.16; Ti -2.33 0.85 -0.16; Ti 2.25 0.23 -1.13; Ti -1.32 -1.83 -1.13; Ti -0.46 0.80 -2.58; Ti 1.49 -2.59 -0.25; Si 0.87 -1.51 -2.57"}}, {"site_under_the_outermost_atoms_Å": 2.6, "the_guest_lies": "in the site", "formation_energy_eV": {"rev-vdW-DF2": 0.37, "RPBE": 0.31, "BEEF-vdW": 0.45, "r²SCAN+rVV10": 0.33, "range": "0.14 eV, 38% of their mean size", "signs": "agree"}, "energy_over_that_at_5.1_Å_eV": {"rev-vdW-DF2": -0.36, "RPBE": -0.37, "BEEF-vdW": -0.37, "r²SCAN+rVV10": -0.39, "range": "0.03 eV, 8% of their mean size", "signs": "agree"}, "in_rev-vdW-DF2": {"move_off_the_site_Å": 0.1, "height_over_the_clean_face's_outermost_atoms_Å": -2.51, "nearest_neighbours_Å": {"Ti": [2.51, 2.61, 2.61, 2.64, 2.64, 2.73, 2.76, 2.76, 2.86], "Si": [2.73, 2.96]}, "bader_charge_e": -2.09, "largest_move_of_a_film_atom_Å": 0.24, "it_and_its_neighbours_Å": "Ir 0.00 0.00 -2.51; Ti -1.07 0.00 -0.24; Ti 0.69 2.14 -3.83; Ti 0.69 -2.14 -3.83; Ti -2.10 -1.59 -2.59; Ti -2.10 1.59 -2.59; Si 1.52 0.00 -0.24; Ti 2.73 0.00 -2.65; Ti 0.72 2.26 -1.10; Ti 0.72 -2.26 -1.10; Ti -1.17 0.00 -5.12; Si 1.49 0.00 -5.06"}}, {"site_under_the_outermost_atoms_Å": 5.1, "the_guest_lies": "in the site", "formation_energy_eV": {"rev-vdW-DF2": 0.73, "RPBE": 0.67, "BEEF-vdW": 0.82, "r²SCAN+rVV10": 0.72, "range": "0.15 eV, 20% of their mean size", "signs": "agree"}, "in_rev-vdW-DF2": {"move_off_the_site_Å": 0.06, "height_over_the_clean_face's_outermost_atoms_Å": -5.1, "nearest_neighbours_Å": {"Ti": [2.61, 2.61, 2.61, 2.61, 2.64, 2.64, 2.71, 2.78, 2.79], "Si": [2.85, 2.91]}, "bader_charge_e": -2.11, "largest_move_of_a_film_atom_Å": 0.1, "it_and_its_neighbours_Å": "Ir 0.00 0.00 -5.10; Ti 0.33 2.59 -5.12; Ti -2.41 1.01 -5.12; Ti -1.52 -1.71 -3.84; Ti 2.24 0.46 -3.84; Ti 2.24 0.45 -6.41; Ti -1.51 -1.72 -6.41; Ti 1.35 -2.35 -5.12; Ti -0.58 1.01 -2.57; Ti -0.56 0.97 -7.65; Si 0.75 -1.30 -2.68; Si 0.76 -1.32 -7.59"}}], "doubts": ["Some of these results are doubtful; see the notes after them."], "notes_on_the_results": {"doubts": ["The state at 2.6 Å wasn't fully relaxed, and has a force of 0.10 eV/Å.", "The state at 5.1 Å may be a magnet, as its test with spin gave no usable energy."]}, "run_times": ["rev-vdW-DF2 single points on a crystal at several volumes in VASP, 3 runs (1 to 16 atoms): 359 to 1,258 s each on 16 vCPUs (AMD EPYC, Intel Xeon).", "RPBE single points on a crystal at several volumes in VASP, 3 runs (1 to 16 atoms): 23 to 595 s each on 16 vCPUs (AMD EPYC).", "BEEF-vdW single points on a crystal at several volumes in VASP, 3 runs (1 to 16 atoms): 226 to 1,285 s each on 16 vCPUs (AMD EPYC, Intel Xeon).", "r²SCAN+rVV10 single points on a crystal at several volumes in VASP, 3 runs (1 to 16 atoms): 80 to 1,272 s each on 16 vCPUs (AMD EPYC, Intel Xeon).", "a search with the learned potential PET-MAD, 4 runs (46 atoms): 36 to 81 s each on 16 vCPUs (AMD EPYC, Intel Xeon).", "rev-vdW-DF2 relaxation of a slab in VASP, with the learned potential PET-MAD choosing the steps, 5 runs (46 atoms): 625 to 1,202 s each on 16 vCPUs (AMD EPYC, Intel Xeon).", "rev-vdW-DF2 single point on a slab in VASP, with Bader's charges by critic2, 4 runs (46 atoms): 563 to 1,152 s each on 16 vCPUs (AMD EPYC, Intel Xeon).", "RPBE, BEEF-vdW and r²SCAN+rVV10 single points on a slab in VASP, 4 runs (46 atoms): 2,797 to 4,453 s each on 16 vCPUs (AMD EPYC, Intel Xeon).", "rev-vdW-DF2 test for spin in VASP, 4 runs (46 atoms): 2,448 to 6,282 s each on 16 vCPUs (AMD EPYC, Intel Xeon)."]}